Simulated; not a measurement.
{"formula": "BaMgRhAl2", "space_group": "P4/mmm", "property": "relaxed structure and formation energy", "method": {"name": "r²SCAN", "program": "dft", "known_error": "On alloys and other crystals with few anions or none in our tests, it missed measured formation enthalpies by 0.05 eV per atom and volumes by 1.5% on average. Its competing phases and elements may have used any of our builds. Put on one zero, their energies agreed within 0.13 meV per atom in nine of ten, but about one magnetic run in fifty ended in another state."}, "notes": ["A learned potential took the relaxation's first steps, and DFT finished it. No distortion of lower symmetry was looked for, except any that an order of spins or orbitals brings, so the crystal may be unstable against one.", "The hull is built from a list of measured and predicted phases of these elements, in the same method. Most of those were relaxed by a learned potential and then loosely by DFT, which in a few left the potential's cell as it was.", "In our tests the cohesive energies of 22 transition metals missed by 0.4 eV per atom on average, and a compound carries its elements' errors in proportion.", "The states at the Fermi level are averaged over about 0.1 eV.", "The formation energy is relative to bcc Ba, hcp Mg, fcc Rh and fcc Al.", "Our list of phases has no other structure of this formula, so none was compared."], "caution": "Some of these results are doubtful; see the notes after them.", "structure": {"cell": {"a": 4.827, "c": 5.061}, "sites": [["Ba", "1a", 0, 0, 0], ["Mg", "1c", 0.5, 0.5, 0], ["Rh", "1d", 0.5, 0.5, 0.5], ["Al", "2e", 0, 0.5, 0.5]], "relaxed_in": "r²SCAN", "before_relaxation": {"source": "a calculated one from the Alexandria database", "space_group": "P4/mmm", "cell": {"a": 4.849, "c": 5.074}, "sites": [["Ba", "1a", 0, 0, 0], ["Mg", "1c", 0.5, 0.5, 0], ["Rh", "1d", 0.5, 0.5, 0.5], ["Al", "2e", 0, 0.5, 0.5]]}}, "values": {"formation_energy_eV_per_atom": -0.507, "energy_above_hull_meV_per_atom": 84, "cohesive_energy_eV_per_atom": 3.78, "band_gap_eV": 0.0, "states_at_fermi_level_per_eV_per_atom": 0.36, "unenhanced_sommerfeld_coefficient_mJ_per_K2_per_mol_of_atoms": 0.85, "density_g_per_cm3": 4.48, "volume_Å3_per_atom": 23.59, "magnetic_order": "ferromagnetic", "kind_of_order_is_decided_in_this_method": false, "net_moment_μB_per_formula_unit": 0.72, "dimensions_of_bonding": 3, "is_polar": false, "nearest_neighbours_Å": {"Rh–Al": 2.41, "Mg–Rh": 2.53, "Ba–Mg": 3.41}, "neighbours": {"Ba": "4 Mg at 3.41 Å and 8 Al at 3.50 Å [cuboctahedron]", "Mg": "2 Rh at 2.53 Å (180° apart) and 4 Ba at 3.41 Å", "Rh": "4 Al at 2.41 Å and 2 Mg at 2.53 Å", "Al": "2 Rh at 2.41 Å (180° apart), 4 Al at 3.41 Å, 4 Ba at 3.50 Å and 4 Mg at 3.50 Å"}, "lowest_mixture_of_other_formulas": [{"formula": "RhAl", "space_group": "Pm-3m", "share_of_atoms": 0.4, "formation_energy_eV_per_atom": -1.167, "structure_is_from": "the Materials Project"}, {"formula": "Ba6Mg23", "space_group": "Fm-3m", "share_of_atoms": 0.252, "formation_energy_eV_per_atom": -0.084, "structure_is_from": "the Materials Project"}, {"formula": "Ba7Al10", "space_group": "R-3m", "share_of_atoms": 0.207, "formation_energy_eV_per_atom": -0.299, "structure_is_from": "the Materials Project"}, {"formula": "Ba4Al5", "space_group": "P6_3/mmc", "share_of_atoms": 0.141, "formation_energy_eV_per_atom": -0.292, "structure_is_from": "the Materials Project"}], "energy_above_that_mixture_meV_per_atom": 84}, "notes_on_the_results": {"notes": ["A rougher run with slight opposed spins ended close enough in energy to parallel spins that those may not be the lowest, so the kind of order isn't decided.", "DFT often gives a metal weak moments that the real one lacks, so this one's may not be real."]}, "run_times": {"relaxation_and_ground_state": ["The learned potential PET-MAD, first guess at the structure, which DFT may not use (5 atoms): 13 s on 4 vCPUs (AMD EPYC).", "r²SCAN single point, 14 runs: from 9 s (5 atoms, 250 k-points, light settings) to 30 s (5 atoms, 700 k-points, spin-polarised) on 4 vCPUs (Intel Xeon), summing to 4.3 min.", "r²SCAN single point (20 atoms, 80 k-points, spin-polarised, light settings): 12 s on 16 vCPUs (AMD EPYC).", "r²SCAN relaxation (5 atoms, 320 k-points, spin-polarised, 4 steps): 31 s on 4 vCPUs (Intel Xeon).", "r²SCAN single point with band energies (5 atoms, 700 k-points, bands at 193 k-points, spin-polarised): 11 s on 16 vCPUs (AMD EPYC).", "Together these used 26 vCPU-minutes."]}}